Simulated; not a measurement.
{"formula": "AgScP2Se6", "space_group": "P-31c", "property": "electronic permittivity and Born charges", "method": {"name": "HSE06 perturbation theory, with the ions held, on the structure from r²SCAN+rVV10", "program": "dft", "known_error": "In our tests of HSE06 on 19 crystals without moments, the electronic permittivity was typically 2% from the measured one, and at worst 35% too low."}, "notes": ["Those differ slightly, which adds to the error of any difference between the runs, and can by itself fail a check.", "The indices and the reflectance, at normal incidence, hold well below the gap and above the vibrations, and the polarisability is by Clausius and Mossotti's relation. A single permittivity is a mean over directions, and the single index and the reflectance follow from the mean electronic permittivity. The principal indices are listed lowest first, and the birefringence is their spread.", "Tensors have x along a and y in the plane of a and b, and a Born tensor is that of the atom at its site's listed position, with a row for each direction of the field.", "The structure's stability wasn't tested in HSE06.", "The remaining notes are on the crystal's structure and ground state.", "r²SCAN+rVV10 puts Cu's and Ag's filled d levels too high, so such a compound's gap is typically 0.6 to 1.1 eV too narrow, and can close."], "caution": "Some of these results are doubtful; see the notes after them.", "values": {"electronic_permittivity": 6.97, "refractive_index": 2.64, "principal_refractive_indices": [2.281, 2.801, 2.801], "birefringence": 0.52, "reflectance_below_the_gap": 0.203, "electronic_polarisability_Å3_per_formula_unit": 38.6, "electronic_permittivity_tensor": [[7.85, 0, 0], [0, 7.85, 0], [0, 0, 5.2]], "born_charges_e": [{"site": "Ag", "mean": 1.36, "tensor": [[1.61, 0, 0], [0, 1.61, 0], [0, 0, 0.87]]}, {"site": "Sc", "mean": 3.05, "tensor": [[3.61, 0, 0], [0, 3.61, 0], [0, 0, 1.92]]}, {"site": "P", "mean": 1.82, "tensor": [[2.55, -0.46, 0], [0.46, 2.55, 0], [0, 0, 0.37]]}, {"site": "Se", "mean": -1.34, "tensor": [[-1.33, 0.03, 0], [0.05, -2.1, 0.38], [-0.03, 0.11, -0.59]]}]}, "structure": {"cell": {"a": 6.465, "c": 13.42}, "sites": [["Ag", "2c", "1/3", "2/3", 0.25], ["Sc", "2a", 0, 0, 0.25], ["P", "4f", "1/3", "2/3", 0.6668], ["Se", "12i", 0.0212, 0.3308, 0.6194]], "relaxed_in": "r²SCAN+rVV10", "starting_structure": "a calculated one from the Materials Project"}, "ground_state": {"method": "r²SCAN+rVV10", "program": "dft", "energy_above_hull_meV_per_atom": 0, "magnetic_order": "none"}, "notes_on_the_results": {"notes": ["The field's k-mesh was a little too coarse. So HSE06's response is corrected by two thirds of the change that r²SCAN shows from that mesh to a converged one, since HSE06's electronic permittivity changed by about that share in our tests. Uncorrected, the mean electronic permittivity is 6.90."]}, "run_times": {"this_property": ["HSE06 single point (20 atoms, 12 k-points): 28 s on 16 vCPUs (AMD EPYC).", "HSE06 DFPT permittivity and Born charges with their ground state, 2 runs (20 atoms): 9.5 min (12 k-points) and 36 min (48 k-points) on 32 vCPUs.", "r²SCAN DFPT permittivity and Born charges with their ground state, 2 runs (20 atoms): 67 s (12 k-points) and 4.6 min (48 k-points) on 16 vCPUs (AMD EPYC).", "r²SCAN DFPT permittivity and Born charges with their ground state (20 atoms, 48 k-points, further k-points of its own for the field's response): 80 s on 16 vCPUs (AMD EPYC).", "Together these used 26 vCPU-hours."]}}